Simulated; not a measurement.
{"material": "amorphous W₆₄Si₃₆", "nominal_atomic_percent": {"Si": 36.0, "W": 64.0}, "how_its_cells_were_made": "The learned potential PET-MAD-S 1.6 cooled 6 melts of about 100 atoms (starting temperature 2800 to 3200 K) at 31 to 35 K/ps, with its pressure corrected to DFT's, to 45% of their starting temperature, and then to 300 K in a few ps. VASP, in r²SCAN at one k-point, without spin, then relaxed each glass's atoms and volume at 0 K. So fast a quench leaves more disorder than a real glass has, and the composition may really crystallise or unmix.", "cells": 6, "density": {"method": "The volume that VASP's r²SCAN gave after the learned potential's quench.", "known_error": "Against 31 measured amorphous metals it was 3% high on average, and its root-mean-square error in a change was 9%.", "g_per_cm3": 14.1}, "resistivity": {"method": "Calculated by the Kubo–Greenwood formula, in r²SCAN without spin, by our plane-wave PAW DFT code, at 500 eV on a shifted 3×3×3 mesh. The formula's delta function is broadened to a half-width of 0.1 eV at 1/e of its height. The cells' conductivities are averaged over the axes and then over the cells. The structure is VASP's relaxed one, with no thermal motion, so the temperature enters only by the Fermi function. Spin–orbit coupling, localisation beyond the cell, and a real sample's impurities, voids and surfaces are left out.", "known_error": "It narrowly missed our bar on 93 measured amorphous metals with under 40% of Mn, Fe and Co. It was about 10% low on average, and the root-mean-square error of the logarithm was 26% (32% among films), against 53% for one constant. By a split made afterwards, the 71 that are based on transition metals give 21% against 28%, with 83% of clearly different pairs in the right order, where our bar is 85%. All ten that measure over 300 µΩ cm came out at 0.4 to 0.7 of that. Only one of the 93 held nitrogen, and none was a boride or phosphide of an early transition metal.", "numerical_tests": "In tests on other cells, a 4×4×4 mesh moved seven resistivities by −2 to +7%. In PBEsol, 200 atoms moved three glasses' by about 1%, and raised a better conductor's by 19%. Our own sum on VASP's matrix elements agreed within 3% in three cells, in r²SCAN and PBEsol.", "cautions": ["Some of these results are doubtful; see the notes after them."], "at_300_k_microohm_cm": 190.0, "its_standard_error_over_the_cells": 7.0, "by_cell_microohm_cm": {"1": 171.0, "2": 203.0, "3": 209.0, "4": 204.0, "5": 182.0, "6": 179.0}, "at_other_broadenings_microohm_cm": {"0.05 eV": 202.0, "0.2 eV": 179.0, "0.4 eV": 167.0}, "notes_on_the_results": {"cautions": ["In cells 2 and 3, the program found no broadening at which the conductivity is level at 300 K.", "Among the checked alloys that were calculated at 100 to 200 µΩ cm, one constant did as well as this method (22%), so a small difference from another such alloy may not be real."]}}, "thermal_conductivity": {"method": "The electrons' part is from the same Kubo–Greenwood sums, in r²SCAN without spin, by our plane-wave PAW DFT code. The vibrations' part is by the harmonic theory of Allen and Feldman, in r²SCAN without spin, by our plane-wave PAW DFT code. That relaxed the atoms of cells 1 and 2 again, and found the force constants by perturbation theory, at 500 eV and Γ with the levels smeared by 0.2 eV. They were interpolated to 4×4×4 wavevectors, and the theory's delta function was given a standard deviation of 0.53 meV. The structure is frozen at every temperature. Anharmonicity and the long free paths of sound waves are left out.", "known_error": "It failed our check on 17 totals from laboratories, with a root-mean-square error of the logarithm of 44%, against 42% for a guess from one resistivity for all. Without one paper's three Fe–Sn films, whose values are indirect, those are 27 and 39%. By a split made afterwards, the seven non-magnetic ones, all bulk glasses of Zr or Pd, give 9 and 15%, but are too few to judge by. The electrons' part has the resistivity's error. In five non-magnetic glasses the vibrations' part was 0.4 to 0.8 of what the measured total leaves after the Wiedemann–Franz law. Only room temperature was compared.", "total_at_300_k_w_per_m_k": 4.36, "electrons_part_at_300_k_w_per_m_k": 3.89, "their_lorenz_number_v2_per_k2": 2.46e-08, "vibrations_part_at_300_k_w_per_m_k": 0.48, "total_by_temperature_w_per_m_k": {"100 K": 1.68, "150 K": 2.37, "200 K": 3.04, "250 K": 3.7, "300 K": 4.36, "400 K": 5.72, "500 K": 7.1, "600 K": 8.52}}, "thermopower": {"method": "The same Kubo–Greenwood sums, in r²SCAN without spin, by our plane-wave PAW DFT code.", "known_error": "It isn't converged in the mesh or the broadening, and halving or doubling that flipped its sign in about a third of 270 alloys. In three papers' nine glasses, eight of them based on Ca or Ga, its sign was right, and its root-mean-square error was 4 µV/K, against 6 for guessing zero. It didn't follow their changes with composition.", "at_300_k_microvolt_per_k": -3.7, "its_standard_error_over_the_cells": 2.0, "at_other_broadenings_microvolt_per_k": {"0.05 eV": -3.7, "0.2 eV": -1.5}}, "density_of_states": {"method": "Our sums over the same levels, in r²SCAN without spin, by our plane-wave PAW DFT code, each broadened by exp(−x²/s²) with s = 0.15 eV, and counting both spins.", "known_error": "It wasn't checked against measurements. A measured Sommerfeld coefficient is larger than the bare one, by the electrons' coupling to vibrations and spins.", "at_the_fermi_level_per_ev_and_atom": 0.5, "bare_sommerfeld_coefficient_mj_per_k2_and_mole_of_atoms": 1.2, "by_depth_below_the_fermi_level_per_ev_and_atom": {"0.5 eV": 0.56, "1 eV": 0.6, "1.5 eV": 0.68, "2 eV": 0.76, "2.5 eV": 0.84, "3 eV": 0.89, "3.5 eV": 0.86, "4 eV": 0.77, "4.5 eV": 0.66, "5 eV": 0.56, "5.5 eV": 0.46, "6 eV": 0.4, "6.5 eV": 0.36, "7 eV": 0.31, "7.5 eV": 0.19, "8 eV": 0.07}}, "thermodynamics": {"method": "Our harmonic sums over the modes of cells 1 and 2, in r²SCAN without spin, by our plane-wave PAW DFT code, at constant volume and with no part for electrons or spins.", "known_error": "They weren't checked against measurements. They leave out anharmonicity, expansion, the glass transition and the configurational entropy.", "heat_capacity_j_per_g_k": {"100 K": 0.109, "150 K": 0.14, "200 K": 0.158, "250 K": 0.169, "300 K": 0.176, "400 K": 0.184, "500 K": 0.188, "600 K": 0.19}, "vibrational_entropy_at_300_k_j_per_k_and_mole_of_atoms": 31.0, "zero_point_energy_mev_per_atom": 38.6}, "run_times": ["r²SCAN ground state and Kubo–Greenwood sums in our DFT code, 6 runs (100 atoms): 167 to 194 s each on 16 vCPUs (AMD EPYC).", "r²SCAN relaxation, perturbation theory and Allen–Feldman sums in our DFT code, 2 runs (100 atoms): 574 to 629 s each on 16 vCPUs (AMD EPYC)."]}